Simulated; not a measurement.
{"material": "amorphous SiO₂/largely crystalline HfO₂ with an oxide layer of Ho, at 10.9×10¹⁴ cations/cm²", "family": "thinner and thicker dipole layers between amorphous silica and largely crystalline hafnia", "design": {"dopant": "Ho", "codopant": null, "share": 50, "cations": 12}, "added_cations_1e14_per_cm2": {"Ho": 10.88}, "method": "Learned potentials made this structure. NEP89 quenched the two films, and PET-MAD relaxed them, and then, with every mass set to 25 u, melted the middle of the stack at 5000 K, held it at 3200 K for 4.5 ps, cooled it to 1400 K in 9 ps and then to 100 K, and relaxed it. r²SCAN in our DFT code at 500 eV (PAW, Γ point, dipole correction) then relaxed it for up to 12 steps, towards 0.12 eV/Å. Atoms tagged 0 stayed where the potentials put them, and those tagged 2 moved as one body. The undoped stacks' and crystalline oxides' values were calculated beforehand in our DFT code, with the same PAW files. A threshold shift is the vacuum step of a blank, which is the same stack with a layer of HfO₂, less this stack's. The learned potential is poor for open 4f shells, so it melted Y in place of Ho, and only the DFT relaxation tells the two apart. There Ho is trivalent, with its 4f electrons held in the core, so their levels are left out of the gap. The blank's layer has as many cations as this one. What HSE06 adds to the blank is taken from a blank with eight. No cell was tested for whether bonds still join the silica to the hafnia.", "check_against_measurements": "At this dose the method failed its check. With La, Al and Y, mean shifts from the blank were 0.37 V off, where predicting no shift gives 0.29, though the three came out in the measured order. From the stack with no layer, which wasn't the check's zero, they were 0.20 V off. The measured values were interpolated or scaled from other doses, and the other elements and quantities are unchecked at this one. No measured shift was compared for Ho.", "limits": "There is no silicon channel, gate metal or fixed charge, and the layer was put at the interface by hand. The potentials have no explicit long-range electrostatics. PET-MAD's energies favour large dipoles more than r²SCAN's do, so it probably exaggerates differences between layers. The slab's free faces can set its gap. The melt's height is fixed by an assumed volume for each oxide, which the added thickness mostly repeats.", "note": "This is one small glass. Its step scatters from glass to glass by 0.6 to 1.2 V, depending on the layer, so only the mean of many is a prediction. A state's shares are as our DFT code divides it among the atoms, and another division would give other shares.", "caution": "Some of these results are doubtful; see the notes after them.", "zero_of_the_shifts": "The blank only adds HfO₂ to HfO₂, which should shift nothing, yet its vacuum step lies 0.41 ± 0.05 V from that of the stack with no layer, for an unknown cause. So the zero of these shifts is unsure by about that much, and those from the blank were mostly more negative than the measured ones.", "threshold_shift_of_all_cells_V": {"mean": -0.715, "standard_error": 0.075, "cells": 128, "mean_from_the_stack_with_no_layer": -0.305}, "r2SCAN": {"vacuum_step_hafnia_less_silica_eV": -1.643, "slab_gap_eV": 2.773, "highest_filled_state_shares": {"Si": 0.0, "O": 0.95, "Hf": 0.02, "Ho": 0.03}, "lowest_empty_state_shares": {"Si": 0.0, "O": 0.42, "Hf": 0.58, "Ho": 0.0}, "threshold_shift_V": 1.001, "largest_force_left_eV_per_angstrom": 0.213, "dopants": {"Ho": {"effective_coordination_number": 5.53, "oxygen_bond_angstrom": 2.253, "share_of_its_oxygens_on_Si": 0.39, "share_of_its_oxygens_on_Hf": 0.56}}, "Si_O_Si_bridges": 41, "oxygens_on_one_Si": 14, "O_O_bonds": 0}, "structure_from_the_learned_potentials": {"cell_angstrom": [10.5, 10.5, 31.0], "elements": "Si Si O O Si O Si O Si Si O O O O O O Si O O Si O O Si O O O O O Si O O O O Si O O Si Si O O Si O Si Si O O Si Si O O O O O O Si O O O O O O O Si O O Si O Si Si O O Si O O O O O O Hf O Hf O O O Hf O O O O O O O Hf O O Hf O O O Hf O Hf Hf Hf Hf O Hf O Hf Hf O Hf O O O O O Hf O O Hf Hf O O Hf Hf O O O O O O O O O Hf Hf O O O Hf O Hf Hf Ho O O O O O O Ho O O Ho Ho Ho O O Ho Ho O O Ho O Ho O O Ho O Ho O Ho O", "tags": "010100001110000111011110010011111110011000011100010101100011100111101110222111122111211111221222111121221221211221212112212121111211122211211112111111111111111111111111111111", "positions_angstrom": [[4.026, 0.804, 6.375], [8.224, 3.678, 13.662], [7.85, 9.579, 5.529], [6.765, 7.476, 10.277], [6.425, 9.243, 6.287], [7.815, 1.216, 8.743], [9.622, 6.257, 6.204], [5.628, 2.714, 9.022], [3.606, 8.66, 9.605], [2.012, 4.844, 13.35], [0.641, 7.542, 11.837], [0.784, 2.546, 5.684], [5.471, 4.987, 5.736], [0.204, 5.222, 5.504], [9.85, 6.064, 7.823], [4.594, 7.641, 8.715], [6.887, 2.068, 9.755], [3.498, 5.026, 14.001], [6.724, 6.075, 7.796], [5.894, 6.691, 9.122], [10.252, 4.29, 9.878], [3.853, 3.579, 10.701], [9.349, 3.348, 10.854], [9.876, 7.841, 5.857], [8.093, 5.905, 5.695], [4.586, 9.84, 10.116], [2.8, 4.302, 5.624], [1.184, 4.244, 7.697], [6.485, 7.757, 11.912], [6.357, 1.127, 10.963], [1.356, 6.336, 9.494], [9.874, 1.769, 11.053], [8.647, 0.086, 12.788], [4.629, 3.954, 9.359], [5.432, 5.312, 9.903], [3.598, 0.368, 7.909], [8.024, 10.09, 8.653], [1.806, 6.753, 10.988], [3.114, 7.647, 10.784], [4.524, 2.376, 6.219], [1.084, 0.961, 5.988], [5.212, 10.276, 5.903], [9.383, 9.387, 6.099], [9.461, 0.189, 11.415], [9.275, 3.979, 12.355], [4.102, 0.71, 12.35], [1.238, 4.073, 6.085], [2.177, 0.593, 8.697], [4.113, 4.438, 7.876], [10.061, 9.839, 20.213], [6.049, 7.687, 5.888], [2.229, 9.434, 9.184], [2.629, 0.649, 5.507], [8.679, 9.886, 10.204], [8.087, 0.573, 14.275], [6.734, 9.429, 7.889], [9.28, 9.691, 7.704], [1.032, 0.646, 7.575], [7.83, 3.261, 10.303], [2.038, 1.564, 9.907], [2.131, 5.414, 11.821], [10.432, 10.447, 5.406], [4.257, 4.004, 6.319], [0.153, 8.644, 14.149], [8.856, 4.669, 14.764], [1.037, 8.852, 12.808], [0.504, 10.123, 11.826], [0.467, 5.274, 8.717], [5.24, 0.03, 11.408], [7.757, 7.606, 12.913], [5.954, 9.294, 12.165], [6.55, 6.152, 6.202], [5.372, 9.923, 24.782], [7.837, 8.504, 23.439], [2.822, 10.046, 24.895], [5.528, 4.8, 19.881], [8.452, 3.104, 21.052], [0.042, 1.344, 22.791], [4.484, 4.863, 17.858], [10.345, 10.074, 24.938], [9.673, 1.5, 24.585], [2.364, 8.194, 19.236], [0.039, 8.383, 22.844], [2.838, 1.728, 19.276], [9.44, 4.837, 24.452], [4.784, 8.205, 15.236], [5.965, 3.273, 17.702], [8.008, 8.182, 19.326], [8.05, 1.364, 19.065], [0.096, 4.884, 22.75], [2.933, 6.704, 24.823], [7.861, 4.652, 23.268], [9.26, 1.207, 20.728], [0.437, 3.163, 24.732], [8.306, 6.53, 24.913], [6.593, 10.108, 23.212], [3.254, 3.356, 17.274], [0.461, 3.624, 17.013], [5.223, 5.108, 22.741], [3.859, 1.193, 21.018], [5.401, 1.448, 22.976], [3.743, 8.589, 20.899], [4.076, 8.386, 24.334], [1.766, 3.159, 23.206], [0.707, 9.989, 15.818], [2.589, 8.413, 22.919], [1.478, 10.11, 23.289], [8.192, 4.973, 19.133], [4.128, 1.2, 24.586], [1.454, 3.166, 18.652], [10.303, 6.875, 20.657], [9.498, 8.179, 24.49], [0.246, 6.589, 24.794], [4.06, 10.064, 19.2], [2.667, 4.951, 22.978], [3.09, 3.138, 21.48], [5.654, 1.89, 25.594], [3.862, 4.944, 21.128], [5.247, 7.945, 22.642], [8.524, 3.109, 25.294], [6.802, 6.478, 23.396], [9.312, 4.991, 20.931], [7.912, 1.02, 23.864], [4.867, 10.071, 21.745], [4.196, 5.087, 24.488], [6.756, 6.587, 19.391], [2.457, 9.021, 16.162], [0.302, 1.791, 19.665], [5.01, 7.471, 19.786], [3.352, 3.164, 24.657], [2.214, 10.191, 21.251], [7.784, 6.564, 21.439], [1.072, 5.81, 14.236], [5.425, 6.916, 24.77], [2.606, 1.295, 23.065], [1.56, 6.614, 23.225], [6.934, 3.079, 19.433], [7.942, 10.224, 21.543], [5.884, 4.442, 25.274], [5.451, 1.997, 20.081], [1.357, 6.48, 19.338], [10.437, 9.412, 17.554], [8.939, 8.454, 21.072], [6.714, 2.957, 24.354], [4.516, 1.474, 17.804], [0.429, 6.402, 17.692], [1.675, 0.664, 14.244], [1.686, 3.269, 13.336], [5.338, 6.782, 12.419], [3.989, 1.26, 15.759], [6.082, 6.262, 17.59], [2.871, 7.102, 15.05], [8.34, 2.171, 14.243], [8.655, 7.11, 15.761], [4.973, 4.752, 12.302], [9.488, 6.656, 13.836], [8.381, 9.938, 17.882], [1.365, 1.045, 17.02], [0.443, 4.488, 19.921], [2.036, 1.527, 12.035], [9.361, 5.262, 16.903], [3.494, 6.347, 17.001], [6.412, 9.32, 17.206], [4.412, 8.348, 17.638], [2.691, 6.614, 21.276], [6.924, 8.392, 15.234], [2.892, 4.916, 19.261], [2.575, 8.729, 13.237], [1.464, 10.302, 18.998], [6.591, 0.006, 14.474], [4.031, 10.16, 14.392], [6.747, 4.005, 13.165], [2.084, 2.462, 15.545], [8.954, 10.423, 15.525]]}, "structure_after_r2SCAN": {"cell_angstrom": [10.5, 10.5, 31.0], "elements": "Si Si O O Si O Si O Si Si O O O O O O Si O O Si O O Si O O O O O Si O O O O Si O O Si Si O O Si O Si Si O O Si Si O O O O O O Si O O O O O O O Si O O Si O Si Si O O Si O O O O O O Hf O Hf O O O Hf O O O O O O O Hf O O Hf O O O Hf O Hf Hf Hf Hf O Hf O Hf Hf O Hf O O O O O Hf O O Hf Hf O O Hf Hf O O O O O O O O O Hf Hf O O O Hf O Hf Hf Ho O O O O O O Ho O O Ho Ho Ho O O Ho Ho O O Ho O Ho O O Ho O Ho O Ho O", "tags": "010100001110000111011110010011111110011000011100010101100011100111101110222111122111211111221222111121221221211221212112212121111211122211211112111111111111111111111111111111", "positions_angstrom": [[4.026, 0.804, 6.375], [8.148, 3.846, 13.561], [7.85, 9.579, 5.529], [6.693, 7.527, 10.233], [6.425, 9.243, 6.287], [7.815, 1.216, 8.743], [9.622, 6.257, 6.204], [5.628, 2.714, 9.022], [3.664, 8.714, 9.522], [1.972, 4.985, 13.307], [0.68, 7.642, 11.708], [0.784, 2.546, 5.684], [5.471, 4.987, 5.736], [0.204, 5.222, 5.504], [9.85, 6.064, 7.823], [4.589, 7.664, 8.604], [6.911, 2.101, 9.731], [3.407, 5.006, 14.088], [6.724, 6.075, 7.796], [5.854, 6.699, 9.084], [10.276, 4.342, 9.887], [3.828, 3.569, 10.71], [9.331, 3.407, 10.808], [9.876, 7.841, 5.857], [8.093, 5.905, 5.695], [4.689, 9.874, 9.991], [2.8, 4.302, 5.624], [1.184, 4.244, 7.697], [6.419, 7.822, 11.856], [6.43, 1.16, 10.958], [1.41, 6.333, 9.452], [9.88, 1.848, 10.958], [8.735, 0.168, 12.693], [4.614, 3.947, 9.363], [5.365, 5.344, 9.897], [3.598, 0.368, 7.909], [8.024, 10.09, 8.653], [1.879, 6.845, 10.906], [3.205, 7.704, 10.705], [4.524, 2.376, 6.219], [1.084, 0.961, 5.988], [5.212, 10.276, 5.903], [9.383, 9.387, 6.099], [9.527, 0.266, 11.318], [9.211, 4.084, 12.272], [4.11, 0.806, 12.184], [1.238, 4.073, 6.085], [2.177, 0.593, 8.697], [4.113, 4.438, 7.876], [10.463, 10.289, 19.933], [6.049, 7.687, 5.888], [2.244, 9.475, 9.22], [2.629, 0.649, 5.507], [8.711, 9.896, 10.18], [8.136, 0.687, 14.127], [6.734, 9.429, 7.889], [9.28, 9.691, 7.704], [1.032, 0.646, 7.575], [7.832, 3.331, 10.215], [2.042, 1.677, 9.795], [2.288, 5.582, 11.821], [10.432, 10.447, 5.406], [4.257, 4.004, 6.319], [0.238, 8.822, 14.016], [8.848, 4.833, 14.63], [1.104, 8.966, 12.655], [0.584, 10.235, 11.685], [0.467, 5.274, 8.717], [5.262, 0.092, 11.305], [7.721, 7.702, 12.808], [5.864, 9.35, 12.149], [6.55, 6.152, 6.202], [5.738, 10.305, 24.259], [8.204, 8.886, 22.916], [3.188, 10.428, 24.372], [5.88, 5.235, 19.31], [8.802, 3.563, 20.505], [0.386, 1.755, 22.275], [4.809, 5.169, 17.414], [10.711, 10.456, 24.415], [10.04, 1.882, 24.062], [2.674, 8.638, 18.818], [0.401, 8.709, 22.323], [3.178, 2.055, 18.834], [9.806, 5.219, 23.929], [4.72, 8.296, 15.101], [6.304, 3.595, 17.218], [8.436, 8.564, 18.842], [8.363, 1.746, 18.589], [0.444, 5.299, 22.179], [3.299, 7.086, 24.3], [8.228, 5.034, 22.745], [9.555, 1.613, 20.279], [0.803, 3.545, 24.208], [8.672, 6.911, 24.39], [6.959, 10.49, 22.689], [3.648, 3.631, 16.827], [0.937, 3.996, 16.463], [5.61, 5.436, 22.234], [4.236, 1.55, 20.563], [5.767, 1.83, 22.453], [4.106, 8.943, 20.454], [4.443, 8.768, 23.81], [2.132, 3.541, 22.683], [0.824, 10.386, 15.548], [2.955, 8.795, 22.396], [1.844, 10.492, 22.766], [8.491, 5.423, 18.54], [4.494, 1.582, 24.063], [1.798, 3.449, 18.156], [10.694, 7.287, 20.001], [9.865, 8.561, 23.967], [0.612, 6.971, 24.271], [4.463, 10.465, 18.865], [3.033, 5.333, 22.455], [3.48, 3.499, 21.019], [6.02, 2.272, 25.071], [4.238, 5.304, 20.632], [5.562, 8.224, 22.103], [8.89, 3.491, 24.771], [7.169, 6.86, 22.872], [9.679, 5.466, 20.324], [8.278, 1.401, 23.341], [5.172, 10.408, 21.388], [4.562, 5.469, 23.964], [7.087, 7.08, 18.679], [2.555, 9.378, 15.947], [0.624, 2.22, 19.281], [5.353, 7.839, 19.29], [3.719, 3.546, 24.133], [2.565, 10.573, 20.789], [8.153, 6.946, 20.896], [0.998, 5.975, 14.112], [5.791, 7.298, 24.246], [2.973, 1.677, 22.541], [1.926, 6.996, 22.702], [7.288, 3.494, 18.936], [8.208, 10.587, 20.994], [6.251, 4.824, 24.75], [5.807, 2.434, 19.639], [1.855, 6.818, 18.643], [10.638, 9.825, 17.317], [9.328, 8.818, 20.584], [7.08, 3.339, 23.831], [4.876, 1.825, 17.424], [0.957, 6.869, 16.922], [1.888, 0.868, 13.99], [1.609, 3.431, 13.141], [5.301, 6.85, 12.412], [4.22, 1.345, 15.504], [6.266, 6.592, 16.938], [2.563, 7.332, 15.164], [8.132, 2.303, 14.036], [8.842, 7.3, 15.537], [4.855, 4.863, 12.301], [9.502, 6.838, 13.608], [8.559, 10.302, 17.452], [1.563, 1.465, 16.707], [0.687, 4.959, 19.116], [2.13, 1.728, 11.873], [9.815, 5.518, 16.522], [3.555, 6.73, 17.029], [6.658, 9.316, 17.006], [4.508, 8.761, 17.302], [3.05, 6.959, 20.725], [6.872, 8.242, 15.107], [3.217, 5.083, 18.852], [2.62, 8.79, 13.106], [1.733, 10.693, 18.632], [6.766, -0.079, 14.444], [4.065, 10.19, 14.177], [6.673, 4.244, 13.102], [2.468, 2.705, 15.186], [9.204, 10.833, 15.333]]}, "notes_on_the_results": {"known_limit": "Where our DFT code holds a lanthanide's 4f shell in the core, it uses pslibrary's PAW files with an added f projector. That projector was set by agreement with VASP, so a repeat in VASP isn't wholly independent. "}, "run_times": ["melt and quench of 2 cells with the learned potential PET-MAD, 64 runs (174 atoms): 2,765 to 5,926 s each on 4 vCPUs (AMD EPYC, Intel Xeon).", "r²SCAN relaxation in our DFT code, 128 runs (174 atoms): 174 to 1,104 s each on 16 vCPUs (AMD EPYC, Intel Xeon).", "HSE06 single point in our DFT code, 4 runs (174 atoms): 585 to 1,023 s each on 16 vCPUs (AMD EPYC, Intel Xeon)."]}